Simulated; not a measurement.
{"formula": "ZnPtF5", "space_group": "C2/c", "property": "band gap and magnetic moments under pressure", "method": {"name": "r²SCAN, from cells of slightly less and more volume with the shape and atoms relaxed, at 0 K", "program": "dft", "known_error": "In our tests of r²SCAN on nine mostly stiff crystals without moments, the gap's dE/d ln V was on average 1.0 eV from the measured one and its dE/dP 7 meV per GPa, though a soft crystal's error per GPa can be many times that, and those tests say nothing of a magnet's slopes."}, "notes": ["The slopes leave out spin–orbit coupling, which can change them.", "The remaining notes are on the crystal's structure and ground state.", "With spin–orbit coupling a gap in r²SCAN is usually too narrow, so it needn't be nearer the real one than the gap without.", "The magnetic orders were compared without spin–orbit coupling, which is strong on Pt, and can change which is lowest.", "r²SCAN can choose the wrong magnetic order, or give one to a crystal that really has none."], "caution": "Some of these results are doubtful; see the notes after them.", "values": {"gap_slope_with_pressure_meV_per_GPa": -27.1, "gap_slope_with_log_volume_eV": 0.51, "least_direct_gap_slope_with_log_volume_eV": 0.55, "log_moment_slope_with_log_volume": 0.37, "hydrostatic_bulk_modulus_GPa": 19.0}, "structure": {"cell": {"a": 8.155, "b": 6.484, "c": 8.12, "beta": 112.82}, "sites": [["Zn", "4e", 0, 0.1015, 0.25], ["Pt", "4c", 0.25, 0.25, 0], ["F", "4e", 0, 0.7879, 0.25], ["F", "8f", 0.1172, 0.302, 0.1535], ["F", "8f", 0.1896, 0.0454, 0.4908]], "relaxed_in": "r²SCAN", "starting_structure": "a calculated one from the Alexandria database"}, "ground_state": {"method": "r²SCAN", "program": "dft", "energy_above_hull_meV_per_atom": 133, "band_gap_eV": 1.38, "band_gap_with_spin_orbit_eV": 1.2, "magnetic_order": "antiferromagnetic"}, "notes_on_the_results": {"notes": ["With 2% less and more volume (steps of 0.02 in ln V), and the shape and atoms relaxed, in the same magnetic order, the pressure changes by +0.40 and −0.36 GPa, which is a bulk modulus of 19.0 GPa. Each 1% of volume changes a by 0.13%, b by 0.72% and c by 0.19%, and the angles too.", "The r²SCAN gap changes by −11 meV when squeezed and by +9 meV when stretched, so dE/d ln V is 0.51 eV and dE/dP is −27.1 meV per GPa.", "The least direct gap changes by −12 meV when squeezed and by +10 meV when stretched, so its dE/d ln V is 0.55 eV and its dE/dP is −28.8 meV per GPa.", "The integral of the spin density's size, which is 0.10 μB per atom, changes by −0.78% when squeezed and by +0.70% when stretched, so d ln m/d ln V is 0.37.", "Its elastic constants didn't settle whether the structure is mechanically stable, and these results are for it with its symmetry kept.", "A slope of under 1 eV in the volume is within the method's error, so even its sign is unsure.", "The remaining notes are on the crystal's structure and ground state.", "Another structure of this formula, one built by analogy with a form of ZnNiF₅, in space group P-1, lies 34 meV per atom below the crystal.", "Without a U, the gap in r²SCAN of a compound with moments on an open d shell can be several times too narrow."]}, "run_times": {"this_property": ["r²SCAN relaxation in a fixed cell, 9 runs (14 atoms, 192 k-points, spin-polarised): from 23 s (3 steps) to 2.2 min (4 steps) on 16 vCPUs, summing to 7.1 min.", "r²SCAN single point with band energies, 3 runs (14 atoms, 192 k-points, bands at 92 k-points, spin-polarised): 17 to 32 s each on 16 vCPUs, summing to 70 s.", "Together these used 2.2 vCPU-hours."]}}